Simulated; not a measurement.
{"film": "Mo", "face": "Mo(321)", "precursor": "MoOCl4", "co_reactants": ["Si2H6"], "about": "A calculated cycle of thermal atomic layer deposition (ALD), in growth on one face of the film itself, so it says nothing of nucleation on another material. Its values are calculated, and use a measurement only where they say so. The precursor and the process may never have been tried, and volatility wasn't calculated. * marks an adsorbed species, (g) a gas and (s) a solid. Formulas show which atoms are joined, and no multiple bonds.", "caveat": "In rev-vdW-DF2's tests of this slab with Cl, CO and an adatom, a finer k-mesh than the energies' moved an energy of adsorption by up to 0.02 eV (0.9%), a wider cell (where the site was the same) by 0.010 eV (0.5%), and more held layers by 0.007 eV (0.4%), where the percentages are of those energies' mean size.", "series": ["Thermal ALD on Mo(321) with Si2H6, in which the metal's precursor changes", "Thermal ALD on Mo(321) from MoOCl4, in which the co-reactant changes", "Thermal ALD from MoOCl4 and Si2H6, in which the film or its face changes"], "conditions": "MoOCl4 at 10 Pa for 2 s, then Si2H6 at 100 Pa for 10 s, each followed by 5 s in vacuum.", "method": {"slab": "The slab was cut from the crystal at rev-vdW-DF2's lattice (a = 3.149 Å), and is 8.2 Å thick, with its lowest 45% of atoms held. It has narrow (110) terraces, between close-packed steps.", "dft": "Plane-wave PAW DFT in our DFT code. Each adsorbed fragment and each step was calculated alone on a slab about 11 to 14 Å wide. Learned potentials proposed poses and paths, and rev-vdW-DF2 gave the structures and the adsorbates' harmonic vibrations. r²SCAN+rVV10, optB88-vdW and RPBE are single points on those. optB88-vdW is close kin to rev-vdW-DF2, so their agreement shows little. RPBE has no dispersion, and can leave a molecule unbound on those structures, which acts as a false barrier to its landing, so its kinetics means little for bulky precursors.", "network": "The steps were listed by rule: the loss of each ligand, the scissions of small fragments, chosen transfers of H and of ligands, and the ways to volatile products. A step outside that list may be faster. A metal complex or silane that any of our cycles doses is taken only in the pose in which it lands, even where a step makes it on the face. Some have a form that is lower by 0.2 to about 2 eV, so such a step can be far too slow.", "rates": "Harmonic transition-state theory, on the adsorbates' own modes less a saddle's lowest, with those under 50 cm⁻¹ raised to that, and ideal gases with their full entropy. There's no tunnelling, and equivalent paths count once. Diffusion and a molecule's landing in its adsorbed state are assumed to have no barrier. An atom joins or leaves a solid, with no barrier, as a bare adatom. On a flat face a lone one usually lies well above the solid, so the last ligand may leave more easily at a real step or island. A metal atom can also do so with one of the face's O, as at a kink, and in a further run with one halogen. Either can give etching, which may or may not be real. Where DFT's layers of a compound film's own elements, or of Al or Zn, gather into islands, atoms also pass straight between those and the solids, which can speed etching as well as growth, though a step's values are a lone adatom's. Other atoms first have to leave theirs.", "simulation": "Our own mean-field rate equations, with 15 sites a nm² and nothing fitted to measurements, ran from the clean face for up to 100 cycles. Residues can go on building up for thousands, so even a growth that isn't marked as still changing may later fall, or stop. By-products never return, one with a metal, Si or B but no C or H leaves no faster than its vapour pressure in that functional allows (where it isn't also a reactant, and the calculated solids and 100 Pa of O2 can make it up; RPBE's is often many powers of ten above the others', and can give false etching), and the face keeps its structure. In a cycle, residues stay on top and block the face, and a solid that their chemical potentials favour is only noted. The precursor was also run by itself, on the steps that all its cycles on this face share, and once more with its metal's carbides, nitrides, oxides and phosphides free to grow and one atomic layer of the film within reach. Any carbon of its own can also become graphite, with no barrier, in a third such run, and in no other. In those three its own O, and its N except on a nitride, are crowded as its other fragments are. No other solid has a surface of its own, so the model can miss the growth of an oxide that ends a real window. The cycles ended sooner only where they repeated exactly, or were very slow to integrate. Any others are marked as still changing if their deposit varied by over 5% plus 0.005 atoms a nm² in the last 30, unless they swing. A swing's mean can depend on the time steps. Si or B that nothing takes up stays adsorbed, so its dose limits itself by assumption. Bare foreign adatoms that are under 1e-20 a site name no solid, unless the face also holds islands of them, or bare carbon chains.", "crowding": "A fragment's binding weakens as in DFT's layers of it, or of one with the same two or more atoms other than H, and steeply beyond the densest, which a small cell can make too sharp for a large ligand. Any other, and NH3, is raised by the layer's spreading pressure times its van der Waals footprint, and if it's volatile by at most its binding. Any attraction in DFT's layers is left out, unless single atoms gather into islands. A gas with a calculated vapour pressure counts as volatile above 1e-4 Pa, a sharp switch that can itself start or stop the growth. Only this cycle's own layers lend their curves, so another cycle on this face may crowd the same fragment differently. A molecule that may lie on top of the layer takes almost no room, so one that evaporates slowly can pile up past a layer. A metal complex's saddle is raised as its reactants are, and any other by the mean of its two sides. There are no hydrogen bonds between unlike species, so NH3 and H2O are hindered too much. In 5678 of our rev-vdW-DF2 calculations of a fragment or a saddle in a layer of another, made after this rule was chosen, the mean rise was 0.52 eV, and 0.80 eV by this rule, whose mean error was 0.50 eV (77% of the rises' mean size). 40% of those layers were of O, CO, Cl or F, and 75% on pure metals. A full layer can jam, since a step's products need their whole size in it, which can give a false lack of growth. Growth can be very sensitive to those sizes: making one residue 7% smaller cut one cycle's a hundredfold, and giving fragments that differ only in H their own sizes, in place of one, moved some onsets by over 200 K, in several functionals alike. The model also assumes that H crowds only H, that bare metal atoms crowd only each other, that a co-reactant's own O, N, halogen, Si, B, Al or Zn species crowd only each other (but for O beside a halide or oxide precursor), and that all the rest crowd each other. In DFT's layers those groups do crowd each other. The assumption stands in for a real layer's defects and for reactions on top of it, so the groups' amounts can add up to more than a real face holds. One further run has a single group."}, "checks_against_measurements": ["This model missed our pass mark against published processes (70% of each outcome right, and temperatures within 50 K, better than guessing their median and 75% in order). So did an earlier version, whose cases guided its changes. It ran at its own doses, on flat faces, and is fitted to no case, but wasn't built blind to any. Growth counted, self-limited or not, at any temperature that the paper tried, unless one foreign solid stayed favoured. The figures are rev-vdW-DF2's. Its new cases are too few for a pass. Of 6 processes that grew the metal, it grew it in 3, but all of those are just old cases with one more dose. In 6 that grew an oxide or a nitride, it grew no metal, but nothing else either. For 7 precursors, its temperatures of decomposition were a mean 219 K from the published ones (42% of the absolute temperature; +162 K with its sign), or 120 K (23%; +40 K) if their carbon can become graphite, against 85 K for guessing their median. Many of the published ones are only upper bounds, and one is disputed. On the old cases, which are no test of the changes, it grew the metal in 19 of the 24 that did (RPBE in 4, and rev-vdW-DF2 in 2 if every adsorbate crowds every other), and wrongly in 3 of the 11 that didn't. It was off by 78 K (16%; +58 K) in 18 lowest reported temperatures of growth, against 47 K for guessing, and by 267 K (50%; +255 K) in 8 of decomposition, or 126 K (24%; +37 K) with graphite, against 86 K. Temperatures outside 50 to 650 °C count as those ends, and without graphite 9 of the 15 precursors didn't decompose below 650 °C. Most of the processes that grew the metal burn the ligands of Ru, Rh or Ir, and none confirms the model's growth from a chloride, or of a silicide or an aluminide.", "Against the tabulated enthalpies of 26 whole reactions of 12 precursors (halides, carbonyls and RuO₄), for each molecule of precursor, the mean absolute error was 1.57 eV (47% of the mean size) in rev-vdW-DF2, 1.59 (47%) in r²SCAN+rVV10, 1.94 (57%) in optB88-vdW and 1.76 (52%) in RPBE. Every one was too far uphill in every method, so the methods' spread doesn't show this error. VASP repeated three of them in all but RPBE, and was a further 0.05 to 0.36 eV uphill (2% to 13% of the error). In rev-vdW-DF2, 93 differences between them of over 0.3 eV (5.1 on average) were 15% off, and 95% had the right sign. So rev-vdW-DF2 missed our pass mark (0.5 eV and 15%). For 3 that burn two precursors' ligands, the mean absolute error was 5.53 eV (8.9% of the mean size) in rev-vdW-DF2, 4.46 (7.1%) in r²SCAN+rVV10, 5.67 (9.1%) in optB88-vdW and 4.88 (7.8%) in RPBE. So rev-vdW-DF2 missed our pass mark (the same).", "Against 15 barriers of small molecules on Ru, Rh, Ir and NiAl, derived from measurements (three are those of functionals that match molecular beams, one of them RPBE), the mean absolute error was 0.41 eV (46% of the mean size) in rev-vdW-DF2, 0.50 (55%) in r²SCAN+rVV10, 0.35 (39%) in optB88-vdW and 0.16 (18%) in RPBE. On average rev-vdW-DF2 put the 7 from the gas 0.56 eV (77%) too low, the 5 splittings on the surface 0.29 eV (31%) too low and the 3 recombinations 0.28 eV (22%) too high. In rev-vdW-DF2, 29 differences between them of over 0.2 eV (0.87 on average) were 58% off, and 86% had the right sign. So rev-vdW-DF2 missed our pass mark (0.2 eV and 25%, with differences under 50% off and 85% right in sign). RPBE met it. Trends between faces are barely tested. No measured case had a halogen, a precursor or a large ligand, or was on Mo or a silicide.", "Against 9 binding energies of H, O and small molecules on Ru, Rh and Ir, derived from measurements, the mean absolute error was 0.33 eV (29% of the mean size) in rev-vdW-DF2, 0.49 (43%) in r²SCAN+rVV10, 0.33 (29%) in optB88-vdW and 0.29 (25%) in RPBE. In rev-vdW-DF2, all of them were too strong. RPBE's error is mostly that of NH₃ and two alkanes, which it binds too weakly or not at all. In rev-vdW-DF2, 7 differences between them of over 0.2 eV (0.61 on average) were 25% off, and 100% had the right sign. So rev-vdW-DF2 missed our pass mark (0.2 eV and 25%, with differences under 50% off and 85% right in sign). Trends between faces are barely tested. No measured case had a halogen, a precursor or a large ligand, or was on Mo or a compound."], "this_network": {"fragments": 48, "steps": {"with a saddle": 47, "with no saddle on their lowest proposed path": 9, "with an estimated top": 10, "dropped, since a fragment of theirs falls apart by itself": 7}, "layers": 8}, "how_steps_are_given": "Each functional's list is the reaction energy and the barrier (electronic, in eV), and log10 of the rate constant per second at 200, 300 and 400 °C. All are for the bare face, and count from reactants that lie apart, so crowding changes them. A rate is the constant times each reactant's coverage, and a landing's is for one site at its dose's pressure. The bonds and the prefactor are rev-vdW-DF2's, and the prefactor goes with the electronic barrier at 300 °C. The lists of fastest steps rank only scissions, chosen transfers and desorption, and not additions or most other reverse steps, which may be faster.", "cycle": {"simulation": "rev-vdW-DF2's at 400 °C", "outcome": "no growth of Mo, with solid SiO2 favoured", "route": "A closed route for one unit of film, which doesn't run at any useful rate. It's pieced together from the commonest steps in any of that simulation's cycles, with a preference for taking up a co-reactant and for ordinary by-products.", "net": {"reaction": "MoOCl4(g) + Si2H6(g) → Mo(s) + 2 SiCl2(g) + 3 H2(g) + 1/2 O2(g)", "electronic energy, and free energy at 200, 300 and 400 °C with each gas at 1 bar, in eV": {"rev-vdW-DF2": [2.71, 0.32, -0.14, -0.59], "r²SCAN+rVV10": [3.22, 0.82, 0.37, -0.08], "optB88-vdW": [2.91, 0.51, 0.06, -0.4], "RPBE": [2.76, 0.36, -0.09, -0.54]}, "agreement": "The functionals disagree on the sign at 300 °C, where they differ by up to 0.51 eV, or 309% of its mean size.", "by_other_methods": {"about": "Enthalpy at 298 K, partly from measurement. The gases and the solid's free atoms are in each method, in Gaussians, with rev-vdW-DF2's vibrations. The atoms condense by their elements' measured enthalpies of sublimation (CRC Handbook, 2000), and a compound forms from its elements in rev-vdW-DF2. It has no spin–orbit coupling, whose lowering of a heavy atom would put deposition further downhill. No rate or simulation uses it. Against the tabulated enthalpies of 12 reductions of gaseous halides and oxides by H₂, the mean absolute error was 0.46 eV (20% of the mean size) in ωB97M-V, 0.55 (23%) in ωB97M(2) and 0.35 (15%) in CCSD(T). So ωB97M-V missed our pass mark (0.5 eV and 15%). On the 26 reactions by which the slabs' methods were checked, the mean absolute error was 0.72 eV (21% of the mean size) in ωB97M-V, 0.85 (25%) in ωB97M(2) and 0.32 (9.4%) in CCSD(T). On the 3 that burn ligands, the mean absolute error was 1.68 eV (2.7% of the mean size) in ωB97M-V, 1.68 (2.7%) in ωB97M(2) and 0.32 (2.1%) in CCSD(T) (on the 1 that gave a value). No scored case had Rh or Ir.", "enthalpy_at_25_°C_eV": {"CCSD(T)": 1.42, "ωB97M-V": 0.72, "ωB97M(2)": 1.79}}}, "doses": [{"dose": "MoOCl4", "sum": "MoOCl4(g) + 2 Si* → Mo(s) + 2 SiCl2(g) + O*", "steps": [{"step": "MoOCl4(g) → MoOCl4*", "rev-vdW-DF2": [-6.87, 0.0, 3.7, 3.7, 3.6], "r²SCAN+rVV10": [-7.59, 0.0, 3.7, 3.7, 3.6], "optB88-vdW": [-6.79, 0.0, 3.7, 3.7, 3.6], "RPBE": [-4.65, 0.0, 3.7, 3.7, 3.6]}, {"step": "MoOCl4* → MoOCl3* + Cl*, with no saddle by assumption", "note": "Many starts of MoOCl4* fell apart as they relaxed on the learned potential PET-MAD, so the simulation lets it split and rejoin with no saddle, beside any path that has one. DFT didn't test that.", "reaction_energy_eV": {"rev-vdW-DF2": -1.63, "r²SCAN+rVV10": -1.78, "optB88-vdW": -1.64, "RPBE": -1.75}}, {"step": "MoOCl3* → MoOCl* + 2 Cl*, with no saddle by assumption", "note": "Many starts of MoOCl3* fell apart as they relaxed on the learned potential PET-MAD, so the simulation lets it split and rejoin with no saddle, beside any path that has one. DFT didn't test that.", "reaction_energy_eV": {"rev-vdW-DF2": -1.45, "r²SCAN+rVV10": -1.51, "optB88-vdW": -1.47, "RPBE": -1.83}}, {"step": "MoOCl* → MoO* + Cl*", "rev-vdW-DF2": [-0.42, 0.11, 11.3, 11.5, 11.7], "r²SCAN+rVV10": [-0.52, 0.06, 11.9, 12.0, 12.0], "optB88-vdW": [-0.42, 0.13, 11.1, 11.4, 11.5], "RPBE": [-0.53, 0.13, 11.1, 11.3, 11.5], "bonds_at_the_saddle": "Mo–Cl 2.94 Å", "log10_prefactor": 12.5}, {"step": "MoO* → Mo(s) + O*, as at a kink, with no saddle by assumption", "reaction_energy_eV": {"rev-vdW-DF2": -0.34, "r²SCAN+rVV10": -0.37, "optB88-vdW": -0.3, "RPBE": -0.28}}, {"step": "2 Cl* + Si* → SiCl2(g)", "times": "2", "note": "No minimum was found for SiCl2*, whose pieces stand for it.", "rev-vdW-DF2": [6.45, 6.45, -50.6, -38.8, -30.5], "r²SCAN+rVV10": [7.23, 7.23, -58.9, -45.7, -36.4], "optB88-vdW": [6.33, 6.33, -49.3, -37.8, -29.7], "RPBE": [5.57, 5.57, -41.2, -31.1, -24.0], "log10_prefactor": 17.9}]}, {"dose": "Si2H6", "sum": "Si2H6(g) + O* → 3 H2(g) + 1/2 O2(g) + 2 Si*", "steps": [{"step": "Si2H6(g) → Si2H6*", "rev-vdW-DF2": [-2.76, 0.0, 5.0, 5.0, 4.9], "r²SCAN+rVV10": [-3.17, 0.0, 5.0, 5.0, 4.9], "optB88-vdW": [-2.53, 0.0, 5.0, 5.0, 4.9], "RPBE": [-1.87, 0.0, 5.0, 5.0, 4.9]}, {"step": "Si2H6* → SiHSiH* + 4 H*, with no saddle by assumption", "note": "Many starts of Si2H6* fell apart as they relaxed on the learned potential PET-MAD, so the simulation lets it split and rejoin with no saddle, beside any path that has one. DFT didn't test that.", "reaction_energy_eV": {"rev-vdW-DF2": -3.93, "r²SCAN+rVV10": -4.36, "optB88-vdW": -3.76, "RPBE": -3.82}}, {"step": "SiHSiH* → 2 SiH*", "rev-vdW-DF2": [-0.26, 0.44, 8.2, 9.1, 9.7], "r²SCAN+rVV10": [-0.28, 0.53, 7.2, 8.2, 9.0], "optB88-vdW": [-0.25, 0.37, 8.9, 9.6, 10.1], "RPBE": [-0.16, 0.47, 7.8, 8.7, 9.4], "bonds_at_the_saddle": "Si–Si 4.04 Å", "log10_prefactor": 12.9}, {"step": "SiH* → Si* + H*", "times": "2", "rev-vdW-DF2": [-0.68, 0.03, 12.9, 12.9, 12.9], "r²SCAN+rVV10": [-0.74, 0.04, 12.7, 12.8, 12.8], "optB88-vdW": [-0.7, 0.03, 12.8, 12.9, 12.9], "RPBE": [-0.71, 0.03, 12.9, 12.9, 13.0], "bonds_at_the_saddle": "Si–H 1.81 Å", "log10_prefactor": 13.2}, {"step": "2 H* → H2*", "times": "3", "rev-vdW-DF2": [1.09, 1.13, 1.6, 3.8, 5.3], "r²SCAN+rVV10": [1.22, 1.23, 0.1, 2.6, 4.3], "optB88-vdW": [1.1, 1.15, 1.4, 3.6, 5.1], "RPBE": [1.1, 1.13, 1.5, 3.7, 5.2], "bonds_at_the_saddle": "H–H 1.11 Å", "log10_prefactor": 13.7}, {"step": "H2* → H2(g)", "times": "3", "rev-vdW-DF2": [0.44, 0.44, 10.3, 11.0, 11.5], "r²SCAN+rVV10": [0.57, 0.57, 8.9, 9.9, 10.5], "optB88-vdW": [0.41, 0.41, 10.6, 11.3, 11.8], "RPBE": [0.27, 0.27, 12.1, 12.5, 12.8], "log10_prefactor": 14.9}, {"step": "2 O* → O2*, with no saddle by assumption", "times": "1/2", "note": "Many starts of O2* fell apart as they relaxed on the learned potential PET-MAD, so the simulation lets it split and rejoin with no saddle, beside any path that has one. DFT didn't test that.", "reaction_energy_eV": {"rev-vdW-DF2": 4.68, "r²SCAN+rVV10": 4.94, "optB88-vdW": 4.68, "RPBE": 4.44}}, {"step": "O2* → O2(g)", "times": "1/2", "rev-vdW-DF2": [3.82, 3.82, -23.7, -16.7, -11.8], "r²SCAN+rVV10": [3.92, 3.92, -24.7, -17.6, -12.6], "optB88-vdW": [3.86, 3.86, -24.1, -17.1, -12.1], "RPBE": [3.13, 3.13, -16.4, -10.7, -6.7], "log10_prefactor": 16.9}]}]}, "competing_reactions": {"fastest_steps_of_each_reactant_and_ligand": {"MoOCl4*": [{"step": "MoOCl4* → MoOCl3* + Cl*", "note": "In DFT further bonds parted beyond its top.", "rev-vdW-DF2": [-1.63, 0.08, 12.0, 12.1, 12.2], "r²SCAN+rVV10": [-1.78, 0.06, 12.2, 12.3, 12.4], "optB88-vdW": [-1.64, 0.08, 12.0, 12.1, 12.2], "RPBE": [-1.75, 0.05, 12.2, 12.3, 12.4], "bonds_at_the_saddle": "Mo–Cl 2.98 Å", "log10_prefactor": 12.8}, {"step": "MoOCl4* + Si* → MoOCl3* + SiCl*", "note": "Its top isn't a converged saddle, but is held where a learned potential's was. In DFT further bonds parted beyond its top.", "rev-vdW-DF2": [-0.23, 0.24, 9.8, 10.2, 10.6], "r²SCAN+rVV10": [-0.26, 0.3, 9.2, 9.8, 10.2], "optB88-vdW": [-0.24, 0.28, 9.4, 10.0, 10.3], "RPBE": [-0.49, 0.39, 8.2, 8.9, 9.5], "log10_prefactor": 12.4}, {"step": "MoOCl4* → MoCl4* + O*", "note": "Its top isn't a converged saddle, but is held where a learned potential's was. In DFT further bonds parted beyond its top.", "rev-vdW-DF2": [-0.59, 0.28, 9.6, 10.1, 10.5], "r²SCAN+rVV10": [-0.71, 0.32, 9.2, 9.8, 10.2], "optB88-vdW": [-0.64, 0.26, 9.8, 10.2, 10.6], "RPBE": [-0.64, 0.18, 10.7, 11.0, 11.2], "log10_prefactor": 12.6}, {"step": "MoOCl4* → MoOCl4(g)", "rev-vdW-DF2": [6.87, 6.87, -54.7, -42.1, -33.3], "r²SCAN+rVV10": [7.59, 7.59, -62.4, -48.5, -38.7], "optB88-vdW": [6.79, 6.79, -53.9, -41.4, -32.7], "RPBE": [4.65, 4.65, -31.1, -22.6, -16.7], "log10_prefactor": 18.3}], "Si2H6*": [{"step": "Si2H6* → SiHSiH* + 4 H*, with no saddle by assumption", "values": "as above"}, {"step": "Si2H6* → Si2H6(g)", "rev-vdW-DF2": [2.76, 2.76, -13.0, -7.8, -4.2], "r²SCAN+rVV10": [3.17, 3.17, -17.4, -11.4, -7.3], "optB88-vdW": [2.53, 2.53, -10.5, -5.7, -2.4], "RPBE": [1.87, 1.87, -3.5, 0.1, 2.5], "log10_prefactor": 16.5}]}, "the_precursor_alone": {"about": "One dose and purge of the precursor on the clean face at 400 °C, in rev-vdW-DF2's simulation.", "gases_given_off_less_taken_up_per_nm2": {"MoOCl4(g)": -270, "MoOCl3(g)": 250, "Cl2(g)": 130, "MoCl4(g)": 17, "MoO2Cl2(g)": 0.084}, "left_on_each_nm2": {"O*": 19}, "doubt": "For its gases to leave at 400 °C, the model's crowding has to weaken their binding: MoOCl3's by at least 3.7 eV, Cl2's by at least 4.3 eV and MoCl4's by at least 3.4 eV. On a real face they may stay, or react in another way.", "one_of_its_routes": "MoOCl4(g) → MoOCl3(g) + 1/2 Cl2(g)", "steps": [{"step": "MoOCl4(g) → MoOCl4*", "values": "as above"}, {"step": "MoOCl4* → MoOCl3* + Cl*, with no saddle by assumption", "values": "as above"}, {"step": "MoOCl3* → MoOCl3(g)", "rev-vdW-DF2": [6.45, 6.45, -48.6, -36.8, -28.6], "r²SCAN+rVV10": [6.96, 6.96, -54.1, -41.3, -32.4], "optB88-vdW": [6.35, 6.35, -47.6, -36.0, -27.8], "RPBE": [4.37, 4.37, -26.4, -18.5, -13.0], "log10_prefactor": 19.9}, {"step": "2 Cl* → Cl2(g)", "times": "1/2", "note": "No minimum was found for Cl2*, whose pieces stand for it.", "rev-vdW-DF2": [6.57, 6.57, -53.7, -41.7, -33.2], "r²SCAN+rVV10": [7.18, 7.18, -60.2, -47.0, -37.8], "optB88-vdW": [6.62, 6.62, -54.3, -42.1, -33.6], "RPBE": [5.96, 5.96, -47.2, -36.3, -28.6], "log10_prefactor": 16.1}]}, "by_thermodynamics": {"about": "Each reactant's most favourable overall reaction by itself or with the film, whatever its rate, among the calculated solids and this network's gases, by rev-vdW-DF2's free energy at 300 °C.", "MoOCl4": {"reaction": "3/2 Mo(s) + MoOCl4(g) → 2 MoCl2(s) + 1/2 MoO2(s)", "electronic energy, and free energy at 200, 300 and 400 °C with each gas at 1 bar, in eV": {"rev-vdW-DF2": [-2.94, -1.76, -1.53, -1.3], "r²SCAN+rVV10": [-3.42, -2.24, -2.01, -1.78], "optB88-vdW": [-3.24, -2.06, -1.83, -1.6], "RPBE": [-1.34, -0.16, 0.08, 0.31]}, "agreement": "The functionals disagree on the sign at 300 °C, where they differ by up to 2.09 eV, or 153% of its mean size."}, "Si2H6": {"reaction": "6 Mo(s) + Si2H6(g) → 2 Mo3Si(s) + 3 H2(g)", "electronic energy, and free energy at 200, 300 and 400 °C with each gas at 1 bar, in eV": {"rev-vdW-DF2": [-2.99, -3.95, -4.12, -4.3], "r²SCAN+rVV10": [-3.22, -4.17, -4.35, -4.53], "optB88-vdW": [-2.51, -3.47, -3.64, -3.82], "RPBE": [-2.61, -3.56, -3.74, -3.92]}, "agreement": "The functionals agree on the sign at 300 °C, where they differ by up to 0.71 eV, or 18% of its mean size."}}, "decomposition_in_the_gas": {"method": "Single points in Gaussian bases in our DFT code, on PBE0-D3(BJ) structures, for the single steps that a search with the learned potential OrbMol-v2 found likeliest. Saddles have transition-state theory's rates, and bonds that break without one a ceiling, from rejoining at every collision. The rates are for 10 Pa of the vapour in 100 Pa of N2, and are forward ones alone, so less is lost where the products rejoin. Surfaces, chains and routes of several steps aren't counted, and can be far faster. Against 5 measured rates of silanes' and aluminium alkyls' eliminations at high pressure, the rates were off by a mean factor of 18.1 in ωB97M-V, 19.8 in PBE0-D3(BJ) and 86.0 in r²SCAN-D4. As free-energy barriers, in ωB97M-V, 8 differences between them of over 0.2 eV (0.68 on average) were 29% off, and 100% had the right sign. So ωB97M-V missed our pass mark (tenfold, with differences under 50% off and 85% right in sign). No transition metal's rate was checked, nor the slowing at low pressure. These rates aren't in the simulation.", "MoOCl4": {"fastest_at_400_°C": "MoOCl4 → MoOCl3 + Cl", "log10 of a ceiling on the calculated channels' forward rate per second at 200, 300 and 400 °C": {"ωB97M-V": [-3.8, -0.9, 1.0], "PBE0-D3(BJ)": [-5.6, -2.3, -0.1], "r²SCAN-D4": [-8.2, -4.3, -1.8], "ωB97M(2)": [-5.7, -2.4, -0.2], "CCSD(T)": [-4.7, -1.6, 0.4]}}, "Si2H6": {"fastest_at_400_°C": "Si2H6 → SiH4 + SiH2", "doubts": ["Some of these results are doubtful; see the notes after them."], "log10 of the calculated channels' forward rate per second at 200, 300 and 400 °C": {"ωB97M-V": [-7.6, -3.8, -1.2], "PBE0-D3(BJ)": [-9.8, -5.4, -2.5], "r²SCAN-D4": [-9.9, -5.5, -2.6], "ωB97M(2)": [-8.0, -4.1, -1.5], "CCSD(T)": [-8.0, -4.1, -1.5]}, "notes_on_the_results": {"doubts": ["This molecule is one of the check's. At 327 °C and high pressure, ωB97M-V's rate for single molecules is 25 times too fast."]}}}}, "simulated_growth": {"about": "Simulated every 25 °C. Growth is the metal's atoms a nm² in the last cycle, and counts from 0.15. It's unlimited, as in chemical vapour deposition, if it's over 30 or if a dose of the precursor by itself still deposits over a quarter as much after 200 to 1,900 s of it, on the shared steps, which lack any traps or routes that this cycle's add. That deposit may then still be changing, by tenfold or more. What one reactant deposits otherwise is named at about that share, and etching is a net loss of the metal. Such rates assume an endless supply of gas. Self-limited growth needn't be saturated, since the cycle may clear the residues that stop a reactant by itself. A window is where growth is self-limited, the metal's share of the deposit is within 9 at.% of the film's, the precursor doesn't go on depositing with its residues, and no foreign solid is named. One is named only if it's favoured at the end of every dose (in unlimited growth, of the precursor's), among the elements and the incomplete set of compounds, nearly all binary, that were calculated. The face also has to hold over one atom a nm² of each of its foreign elements, even if only in whole ligands, so a solid may be favoured within a window too. Of several, the one that gains most for each of its atoms is named, though another may be more stable. Where the cycles swing, and no solid passes that test in all of them, one that passes it in over half of them is named. All four functionals put every checked deposition from a halide, a carbonyl or RuO4 too far uphill, by about half of its enthalpy's mean size, so a lack of growth, or etching, may be false even where they agree.", "doubt": "In the model all sites are alike, and each fragment and top has the best place that was found, so on this face every site can act as the step's edge, and the terraces have no paths of their own. MoO3 or MoOCl3 or SiO leaves as fast as its vapour pressure in the model allows at 550 to 650 °C in rev-vdW-DF2; 50 and 550 to 650 °C in optB88-vdW; 300 and 425 to 500 °C in RPBE. That rate is an upper bound, and the pressure can be several powers of ten off, so any etching, onset or end of growth there is unsure. At 275 to 300 °C in RPBE the cycles don't settle, but swing, and their mean is given. Such swings need the model's uniform layer, and may not be real. Up to 400 °C the film is etched as MoOCl3 in only some functionals (50 to 150 and 325 to 400 °C in RPBE), so that may be their error. Near or below the simulated amounts of O*, DFT's layers rebuild the face or react, so their saturation is unsure, and a real face may go on reacting.", "rev-vdW-DF2": {"outcomes": {"50 to 525 °C": "no growth of Mo, with solid SiO2 favoured", "550 °C": "no growth of Mo, with solid MoO2 favoured", "575 to 600 °C": "no growth of Mo, with solid SiO2 favoured", "625 °C": "no growth of Mo, with solid MoO2 favoured", "650 °C": "etching"}, "°C": [100, 150, 200, 250, 300, 350, 400], "Mo in a cycle": [0, 0, 0, 0, 0, 0, 0], "Mo from the precursor alone": [0, 0, 0, 0, 0, 0, 0], "where_the_layer_swings_from_cycle_to_cycle_so_that_the_last_ones'_mean_is_given": "550 to 575 °C", "at_400_°C_where_the_cycles_give_no_growth": {"left_on_each_nm2": {"O*": 22, "Si*": 6.6, "SiO*": 3.5, "SiCl*": 0.26}}}, "r²SCAN+rVV10": {"outcomes": {"50 to 650 °C": "no growth of Mo, with solid SiO2 favoured"}, "°C": [100, 150, 200, 250, 300, 350, 400], "Mo in a cycle": [0, 0, 0, 0, 0, 0, 0], "Mo from the precursor alone": [0, 0, 0, 0, 0, 0, 0], "at_400_°C_where_the_cycles_give_no_growth": {"left_on_each_nm2": {"O*": 22, "Si*": 16, "SiCl*": 0.22}}}, "optB88-vdW": {"outcomes": {"50 °C": "self-limited growth, with solid SiO2 favoured", "75 °C": "no growth of Mo", "100 to 550 °C": "no growth of Mo, with solid SiO2 favoured", "575 to 650 °C": "etching, with solid SiO2 favoured"}, "°C": [100, 150, 200, 250, 300, 350, 400], "Mo in a cycle": [-0.013, 0, 0, 0, 0, 0, 0], "Mo from the precursor alone": [0, 0, 0, 0, 0, 0, 0], "where_the_layer_swings_from_cycle_to_cycle_so_that_the_last_ones'_mean_is_given": "550 °C"}, "RPBE": {"outcomes": {"50 to 150 °C": "etching, with solid SiO2 favoured", "175 to 250 °C": "self-limited growth, with solid SiO2 favoured", "275 to 300 °C": "no growth of Mo, with solid SiO2 favoured", "325 °C": "etching, with solid SiO2 favoured", "350 to 650 °C": "etching"}, "°C": [100, 150, 200, 250, 300, 350, 400], "Mo in a cycle": [-2.8, -0.98, 2.3, 1.5, 0, -33000, -32000], "Mo from the precursor alone": [0, 0, 0, 0, 0, -33000, -32000], "where_the_layer_swings_from_cycle_to_cycle_so_that_the_last_ones'_mean_is_given": "275 to 300 °C"}, "rev-vdW-DF2, if every adsorbate crowds every other": {"50 to 100 °C": "no growth of Mo, with solid MoCl2 favoured", "125 to 625 °C": "no growth of Mo, with solid MoO2 favoured", "650 °C": "etching"}, "rev-vdW-DF2, if a metal atom can join or leave the film with one halogen, as at a kink": {"50 to 525 °C": "no growth of Mo, with solid SiO2 favoured", "550 °C": "no growth of Mo, with solid MoO2 favoured", "575 °C": "no growth of Mo, with solid SiO2 favoured", "600 to 650 °C": "etching"}}, "one_simulated_cycle": {"about": "Cycle 100 of rev-vdW-DF2's simulation at 400 °C, on each nm². Only the largest amounts are given.", "doses": [{"dose": "MoOCl4", "gases_given_off_less_taken_up": {}, "left_after_its_purge": {"O*": 22, "Si*": 6.6, "SiO*": 3.5, "SiCl*": 0.26}}, {"dose": "Si2H6", "gases_given_off_less_taken_up": {}, "left_after_its_purge": {"O*": 22, "Si*": 6.6, "SiO*": 3.5, "SiCl*": 0.26}}]}, "simulated_window_up_to_400_°C": {"rev-vdW-DF2": "none", "r²SCAN+rVV10": "none", "optB88-vdW": "none", "RPBE": "none", "agreement": "No functional has one.", "rev-vdW-DF2, if every adsorbate crowds every other": "none", "rev-vdW-DF2, if a metal atom can join or leave the film with one halogen, as at a kink": "none", "self-limited growth, without the window's other conditions": {"rev-vdW-DF2": "none", "r²SCAN+rVV10": "none", "optB88-vdW": "50 °C", "RPBE": "175 to 250 °C"}}}